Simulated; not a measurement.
{"formula": "NiPtCu", "space_group": "Imm2", "property": "relaxed structure and formation energy", "method": {"name": "r²SCAN", "program": "dft", "known_error": "On magnetic metals in our tests, it missed measured formation enthalpies by 0.08 eV per atom and volumes by 2% on average. Its competing phases and elements may have used any of our builds. Put on one zero, their energies agreed within 0.13 meV per atom in nine of ten, but about one magnetic run in fifty ended in another state."}, "notes": ["A learned potential took the relaxation's first steps, and DFT finished it. No distortion of lower symmetry was looked for, except any that an order of spins or orbitals brings, so the crystal may be unstable against one.", "The values with spin–orbit coupling rest on a further run, with no atom moved and the spins started along c. All the others leave it out.", "The hull is built from a list of measured and predicted phases of these elements, in the same method. Most of those were relaxed by a learned potential and then loosely by DFT, which in a few left the potential's cell as it was.", "In our tests the cohesive energies of 22 transition metals missed by 0.4 eV per atom on average, and a compound carries its elements' errors in proportion.", "The states at the Fermi level are averaged over about 0.1 eV.", "The formation energy is relative to ferromagnetic fcc Ni, fcc Pt and fcc Cu.", "Our list of phases has no other structure of this formula, so none was compared.", "r²SCAN can give a metal moments that are too large, or that the real one lacks, and can choose the wrong order."], "structure": {"cell": {"a": 2.698, "b": 3.622, "c": 7.796}, "sites": [["Ni", "2a", 0, 0, 0], ["Pt", "2a", 0, 0, 0.3334], ["Cu", "2a", 0, 0, 0.6644]], "relaxed_in": "r²SCAN", "before_relaxation": {"source": "a calculated one from the Alexandria database", "space_group": "Imm2", "cell": {"a": 2.693, "b": 3.667, "c": 7.896}, "sites": [["Ni", "2a", 0, 0, 0], ["Pt", "2a", 0, 0, 0.3335], ["Cu", "2a", 0, 0, 0.6628]]}}, "values": {"formation_energy_eV_per_atom": -0.083, "energy_above_hull_meV_per_atom": 54, "cohesive_energy_eV_per_atom": 4.83, "band_gap_eV": 0.0, "states_at_fermi_level_per_eV_per_atom": 0.73, "unenhanced_sommerfeld_coefficient_mJ_per_K2_per_mol_of_atoms": 1.72, "density_g_per_cm3": 13.83, "volume_Å3_per_atom": 12.7, "magnetic_order": "ferromagnetic", "kind_of_order_is_decided_in_this_method": true, "net_moment_μB_per_formula_unit": 1.14, "formation_energy_with_spin_orbit_eV_per_atom": -0.076, "band_gap_with_spin_orbit_eV": 0.0, "states_at_fermi_level_with_spin_orbit_per_eV_per_atom": 0.76, "dimensions_of_bonding": 3, "is_polar": true, "nearest_neighbours_Å": {"Pt–Cu": 2.58, "Ni–Cu": 2.6}, "neighbours": {"Ni": "5 Cu (4 at 2.60 and 1 at 2.62 Å), 5 Pt at 2.60 Å and 2 Ni at 2.70 Å [cuboctahedron]", "Pt": "5 Cu (1 at 2.58 and 4 at 2.61 Å), 5 Ni at 2.60 Å and 2 Pt at 2.70 Å [cuboctahedron]", "Cu": "5 Pt (1 at 2.58 and 4 at 2.61 Å), 5 Ni (4 at 2.60 and 1 at 2.62 Å) and 2 Cu at 2.70 Å [cuboctahedron]"}, "lowest_mixture_of_other_formulas": [{"formula": "Ni3Pt", "space_group": "Pm-3m", "share_of_atoms": 0.444, "formation_energy_eV_per_atom": -0.09, "structure_is_from": "the Materials Project"}, {"formula": "PtCu", "space_group": "R-3m", "share_of_atoms": 0.333, "formation_energy_eV_per_atom": -0.184, "structure_is_from": "the Materials Project"}, {"formula": "PtCu3", "space_group": "Pm-3m", "share_of_atoms": 0.222, "formation_energy_eV_per_atom": -0.158, "structure_is_from": "the Materials Project"}], "energy_above_that_mixture_meV_per_atom": 54}, "run_times": {"relaxation_and_ground_state": ["The learned potential PET-OMat, first guess at the structure, which DFT may not use (3 atoms): 8 s on 4 vCPUs (AMD EPYC).", "r²SCAN single point, 9 runs: from 10 s (3 atoms, 1,125 k-points, light settings) to 68 s (6 atoms, 576 k-points, spin-polarised, light settings) on 4 vCPUs (Intel Xeon), summing to 5.4 min.", "r²SCAN single point, 6 runs (spin-polarised): from 24 s (6 atoms, 1,200 k-points) to 96 s (12 atoms, 2,048 k-points) on 16 vCPUs, summing to 5.8 min.", "r²SCAN relaxation (3 atoms, 960 k-points, spin-polarised, 6 steps): 41 s on 4 vCPUs (Intel Xeon).", "r²SCAN relaxation, 5 runs (spin-polarised): from 23 s (6 atoms, 576 k-points, 5 steps) to 75 s (12 atoms, 300 k-points, 5 steps) on 16 vCPUs (Intel Xeon), summing to 4.6 min.", "r²SCAN single point with band energies (3 atoms, 8,192 k-points, bands at 915 k-points, spin-polarised): 81 s on 16 vCPUs (Intel Xeon).", "r²SCAN single point with density of states (3 atoms, 3,888 k-points, spin-polarised): 26 s on 16 vCPUs (Intel Xeon).", "r²SCAN+SOC single point with density of states (3 atoms, 3,888 k-points): 98 s on 16 vCPUs (Intel Xeon).", "Together these used 4.1 vCPU-hours."]}}